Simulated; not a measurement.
{"formula": "Mo3Te4Se2", "space_group": "P-6m2", "property": "band gap", "method": {"name": "HSE06, without phonons or spin–orbit coupling, but for the values that name the coupling", "program": "dft", "known_error": "In our tests on 27 semiconductors to which it gave under 1 eV, HSE06 missed the measured gap by 0.2 eV on average."}, "notes": ["The change that spin–orbit coupling makes to the gap is from HSE06 made self-consistent with it.", "In our tests on 16 gaps under 4 eV, HSE06 with the coupling was 0.2 eV narrower than measured on average, and it can be 1 eV narrower in an ionic crystal."], "values": {"band_gap_eV": 0.64, "gap_type": "direct", "valence_top_at": "H", "conduction_bottom_at": "H", "least_direct_gap_eV": 0.64, "band_gap_with_spin_orbit_eV": 0.44, "least_direct_gap_with_spin_orbit_eV": 0.44}, "structure": {"cell": {"a": 3.457, "c": 21.454}, "sites": [["Mo", "1a", 0, 0, 0], ["Mo", "2h", "1/3", "2/3", 0.3162], ["Te", "2g", 0, 0, 0.2311], ["Te", "2g", 0, 0, 0.4014], ["Se", "2h", "1/3", "2/3", 0.0751]], "relaxed_in": "r²SCAN+rVV10", "starting_structure": "a calculated one from the Alexandria database"}, "ground_state": {"method": "r²SCAN+rVV10", "program": "dft", "energy_above_hull_meV_per_atom": 39, "band_gap_eV": 0.41, "band_gap_with_spin_orbit_eV": 0.29, "magnetic_order": "none"}, "notes_on_the_results": {"notes": ["The conduction bands are as low at K, to within 0.01 eV.", "The coupling changes the ground state's gap by at most a third, and on average narrows its direct gaps by under a third of the least one, so the bands are taken not to be inverted by it."]}, "run_times": {"this_property": ["HSE06 single point with band energies, 2 runs (9 atoms): 28 s (49 k-points, bands at 6 k-points) and 60 s (128 k-points, bands at 3 k-points) on 16 vCPUs (AMD EPYC).", "HSE06 single point, 2 runs (9 atoms): 16 s (49 k-points) and 35 s (128 k-points) on 16 vCPUs (AMD EPYC).", "HSE06+SOC single point with band energies, 2 runs (9 atoms, 49 k-points): 2.1 min (bands at 2 k-points) and 3.6 min (bands at 3 k-points) on 32 vCPUs (AMD EPYC).", "Together these used 3.7 vCPU-hours."]}}